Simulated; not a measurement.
{"formula": "GaP", "space_group": "F-43m", "property": "phonon-limited carrier mobility", "of": {"carriers": "electrons"}, "method": {"name": "Iterated Boltzmann equation with all phonons and electron–phonon matrix elements in PBEsol at the structure given, dipoles and quadrupoles included, on bands that our own script fitted to HSE06's, without spin–orbit coupling", "program": "ABINIT 10.8.3, and our DFT code for HSE06's bands", "known_error": "It leaves out defects, dopants and two-phonon scattering, and in our tests on ten mobilities it gave 0.7 to 3.2 times the measured value, and typically 1.7 times."}, "notes": ["The remaining notes are on the crystal's structure and ground state.", "The gap in r²SCAN is typically 20 to 30% too narrow, by our tests."], "caution": "Some of these results are doubtful; see the notes after them.", "structure": {"cell": {"a": 5.451}, "sites": [["Ga", "4a", 0, 0, 0], ["P", "4c", 0.25, 0.25, 0.25]], "relaxed_in": "r²SCAN", "starting_structure": "a measured one from the Crystallography Open Database"}, "values": {"drift_mobility_300K_cm2_per_V_s": 340, "weighted_mobility_300K_cm2_per_V_s": 540, "diffusion_coefficient_300K_cm2_per_s": 8.8, "momentum_relaxation_time_300K_fs": 67, "acoustic_branches_share_of_resistance_to_nearest_5_percent": 55, "conductivity_mass_300K_in_electron_masses": 0.35, "density_of_states_mass_of_all_valleys_300K_in_electron_masses": 1.4, "effective_density_of_states_300K_1e19_per_cm3": 4.0, "modelled_seebeck_coefficient_at_1e18_per_cm3_300K_microvolt_per_K": -470, "modelled_highest_power_factor_300K_microwatt_per_cm_K2": 48, "electronic_permittivity": 9.4, "static_permittivity": 11.5, "highest_phonon_energy_meV": 48}, "measured": ["The measured electron mass is 0.25 mₑ, the transverse mass (quoted by Leveillee et al., arXiv:2301.02323, 2023).", "The measured static permittivity is 10.97, at 300 K, by infrared ellipsometry, on a single crystal (Samarasingha and Zollner, arXiv:2105.06662, 2021).", "The measured electronic permittivity is 9.11, at 300 K (quoted by Skelton et al., arXiv:2005.00277, 2020).", "The measured electron mobility is 196 cm²/(V s), at 300 K, by the Hall effect, on an epitaxial film (Stringfellow et al., Journal of Applied Physics, 1975).", "A static permittivity can change greatly with temperature where a phonon is soft.", "Defects scatter too, so a real sample's value tends to lie below a perfect crystal's."], "ground_state": {"method": "r²SCAN", "program": "our DFT code", "energy_above_hull_meV_per_atom": 0, "magnetic_order": "none"}, "notes_on_the_results": {"notes": ["The power factor isn't converged with the carriers' mesh of wavevectors.", "The electrons lie in six valleys near k = (0.87, 0, 0) in the cell's reciprocal vectors. The band's next minimum is 0.25 eV further from the gap, in four valleys at L. The valleys' places and number are PBEsol's.", "The permittivities are PBEsol's, with its gap widened by 0.79 eV, as much as HSE06 widens it between PBEsol's edges. 1/ε∞ − 1/ε₀, together with the polar phonons' energy, sets how strongly those of long wavelength scatter. At shorter wavelengths the scattering keeps more of PBEsol's own screening.", "The Seebeck coefficient and the power factor are from a model with these carriers alone, in which the conductivity is a power of the energy, fitted to the Boltzmann equation's solution. The power factor is the highest within the doping that the model covers, at about 3 × 10¹⁹ per cm³. The model leaves out scattering by dopants, screening by their carriers, and phonon drag. In our tests on 19 samples of seven crystals, within the doping that it covers, it gave 0.3 to 1.4 times the measured Seebeck coefficients, and typically 0.8 times. It gave 1.2 to 6 times four measured power factors. With a third as many wavevectors the power factor is 41% higher, so it isn't converged and is probably too high.", "With PBEsol's own bands (conductivity mass 0.36 mₑ) and electronic permittivity (11.0), the mobility would be about 1.1 times as high. With a third as many wavevectors for the carriers, the mobility is 8% higher, so a finer mesh would probably lower it further."]}, "run_times": {"this_property": ["ABINIT, PBEsol search for band valleys with its ground state (2 atoms): 49 s on 32 vCPUs (AMD EPYC).", "ABINIT, PBEsol DFPT electron–phonon coupling with its ground state and iterative Boltzmann mobilities (2 atoms, 4×4×4 q-mesh, k-meshes up to 54×54×54 near the band edge): 9.4 min on 32 vCPUs (AMD EPYC)."]}}